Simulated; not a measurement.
{"formula": "Sn2P2S6", "space_group": "Pc", "property": "the band gap in LAK, TASK, mTASK or HLE17, semilocal stand-ins for a hybrid", "method": {"name": "a meta-GGA made for gaps, starting from the crystal as relaxed in r²SCAN", "program": "VASP 6.6.1", "settings": {"functional": "TASK"}, "run_in": "TASK", "in_general": "Each meta-GGA is self-consistent on the ground state's structure and magnetic order, without spin–orbit coupling. Against measured gaps, our mean signed errors for s–p semiconductors and for insulators over 4.5 eV were: TASK +0.1 and −0.5 eV, mTASK +0.4 and +0.5, LAK −0.2 and −2.4, HLE17 −0.3 and −1.7, and r²SCAN −0.6 and −2.5. All were low for oxides with empty d shells, and TASK averaged −0.7 in oxides and fluorides. VASP gives the levels, and our own scripts find the band edges. Any check in GPAW calls Libxc through a wrapper of our own for LAK and HLE17, and makes some of its PAW files afresh."}, "values": {"band_gap_in_TASK_in_eV": 3.0, "excess_of_the_least_direct_gap_over_the_band_gap_in_TASK_in_eV": 0.05}, "structure": {"cell": {"a": 6.601, "b": 7.577, "c": 11.885, "beta": 123.88}, "sites": [["Sn", "2a", 0, 0.1042, 0], ["Sn", "2a", 0.4599, 0.3623, 0.5175], ["P", "2a", 0.08, 0.3628, 0.6414], ["P", "2a", 0.3289, 0.1435, 0.7708], ["S", "2a", 0.101, 0.0527, 0.2494], ["S", "2a", 0.3121, 0.4507, 0.1524], ["S", "2a", 0.4889, 0.0681, 0.6723], ["S", "2a", 0.5569, 0.2309, 0.9612], ["S", "2a", 0.8575, 0.2513, 0.4562], ["S", "2a", 0.905, 0.4525, 0.726]], "relaxed_in": "r²SCAN", "starting_structure": "a measured one from the Crystallography Open Database"}, "notes_on_the_results": {"notes": ["Band gap in TASK, by VASP, on the structure that r²SCAN gave: 3.00 eV, indirect, from a point near k = (0.13, 0.33, −0.16) to the zone-boundary point k = (0.5, 0, −1). The least direct gap is 3.05 eV, at the zone-boundary point k = (0.5, 0, −1). Here k is in the reciprocal axes of the conventional cell.", "Band gap in r²SCAN itself, by our DFT code in the ground state: 2.38 eV, indirect, from a point near k = (0.06, 0.29, −0.07) to a point near k = (0.5, 0.21, −1)."]}, "run_times": {"this_calculation": ["VASP, TASK ground state and band-edge search (20 atoms, 24 k-points): 17 min on 16 vCPUs (AMD EPYC)."]}}